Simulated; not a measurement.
{"material": "amorphous SiO₂/largely crystalline HfO₂ with an oxide layer of 50% Ge and 50% Tl", "family": "dipole layers between amorphous silica and largely crystalline hafnia", "design": {"dopant": "Tl", "codopant": "Ge", "share": 50}, "added_cations_1e14_per_cm2": {"Ge": 3.63, "Tl": 3.63}, "method": "Learned potentials made this structure. NEP89 quenched the two films, and PET-MAD relaxed them, and then, with every mass set to 25 u, melted the middle of the stack at 5000 K, held it at 3200 K for 4.5 ps, cooled it to 1400 K in 9 ps and then to 100 K, and relaxed it. r²SCAN at 500 eV (PAW, Γ point, dipole correction) then relaxed it for up to 12 steps, towards 0.12 eV/Å. Atoms tagged 0 stayed where the potentials put them, and those tagged 2 moved as one body. The undoped stacks' and crystalline oxides' values were calculated beforehand in the DFT code, with the same PAW files. A threshold shift is the vacuum step of a blank, which is the same stack with a layer of HfO₂, less this stack's.", "check_against_measurements": "This method missed its check: for six elements, differences between mean shifts were 0.32 V off, where 0.25 was allowed and predicting no change gives 0.44. That supports a large change's direction, and not its size. The other quantities are unchecked. No measured shift was compared for Ge. No measured shift was compared for Tl.", "limits": "There is no silicon channel, gate metal or fixed charge, and the layer was put at the interface by hand. The potentials have no explicit long-range electrostatics. PET-MAD's energies favour large dipoles more than r²SCAN's do, so it probably exaggerates differences between layers. The slab's free faces can set its gap. The melt's height is fixed by an assumed volume for each oxide, which the added thickness mostly repeats.", "note": "This is one small glass. Its step scatters from glass to glass by 0.6 to 1.2 V, depending on the layer, so only the mean of many is a prediction. A state's shares are as the DFT code divides it among the atoms, and another division would give other shares.", "zero_of_the_shifts": "The blank only adds HfO₂ to HfO₂, which should shift nothing, yet its vacuum step lies 0.26 ± 0.05 V from that of the stack with no layer, for an unknown cause. So the zero of these shifts is unsure by about that much, and those from the blank were mostly more negative than the measured ones.", "threshold_shift_of_all_cells_V": {"mean": -0.809, "standard_error": 0.084, "cells": 128, "mean_from_the_stack_with_no_layer": -0.544}, "r2SCAN": {"vacuum_step_hafnia_less_silica_eV": -0.633, "slab_gap_eV": 4.016, "highest_filled_state_shares": {"Si": 0.0, "O": 0.71, "Hf": 0.04, "Ge": 0.0, "Tl": 0.25}, "lowest_empty_state_shares": {"Si": 0.02, "O": 0.46, "Hf": 0.25, "Ge": 0.04, "Tl": 0.22}, "threshold_shift_V": -0.968, "largest_force_left_eV_per_angstrom": 0.065, "dopants": {"Ge": {"effective_coordination_number": 3.97, "oxygen_bond_angstrom": 1.755, "share_of_its_oxygens_on_Si": 0.36, "share_of_its_oxygens_on_Hf": 0.57}, "Tl": {"effective_coordination_number": 3.1, "oxygen_bond_angstrom": 2.64, "share_of_its_oxygens_on_Si": 0.54, "share_of_its_oxygens_on_Hf": 0.77}}, "Si_O_Si_bridges": 41, "oxygens_on_one_Si": 14, "O_O_bonds": 0}, "structure_from_the_learned_potentials": {"cell_angstrom": [10.5, 10.5, 29.0], "elements": "Si Si Si Si O Si O O O O O O O O Si O Si O O O O Si Si O Si O Si Si O Si O Si O O Si O O Si Si O Si O O O Si O Si O O O O O O O O Si O O O Si O O O O O O Si O O O Si O O O O Hf Hf Hf O O Hf O Hf O Hf O O Hf O O Hf Hf O O Hf Hf O O Hf Hf O O O O Hf O O Hf O Hf O O Hf O O O O O O O Hf O O O O Hf Hf O O O O O Hf Hf O O O O O O O O Hf Hf O O O Ge O Ge O Tl Tl O O Ge O Tl Ge Tl O O", "tags": "101101010100101010011001100100000010100100011100110111110010110101011110122222222111122111122121111111221112212121212212111211212211122212122222111111111111111111", "positions_angstrom": [[4.005, 0.149, 12.005], [0.029, 0.477, 6.266], [5.926, 2.252, 11.982], [1.72, 2.847, 9.539], [0.359, 4.674, 5.627], [9.639, 2.564, 11.064], [9.82, 3.483, 7.649], [9.269, 1.142, 11.714], [0.684, 6.24, 7.836], [4.231, 10.204, 10.458], [0.181, 1.954, 5.614], [3.672, 9.9, 7.918], [0.286, 6.83, 10.269], [10.15, 7.222, 5.638], [4.632, 3.797, 9.599], [7.643, 7.976, 5.716], [0.019, 5.696, 9.151], [6.54, 6.491, 7.514], [8.519, 3.264, 5.346], [2.399, 0.294, 12.265], [0.919, 8.393, 12.097], [5.299, 6.483, 8.525], [2.772, 0.63, 7.316], [3.999, 9.988, 15.899], [8.127, 0.046, 11.326], [7.267, 3.893, 7.568], [9.726, 9.904, 8.787], [10.197, 3.411, 13.764], [4.418, 3.445, 8.017], [9.18, 8.419, 6.142], [9.658, 9.838, 5.466], [4.358, 3.107, 6.447], [4.987, 6.878, 5.435], [2.139, 1.494, 8.544], [6.242, 6.263, 16.083], [1.559, 10.446, 6.474], [0.32, 10.346, 13.855], [0.732, 6.16, 6.206], [6.57, 6.749, 5.925], [5.106, 7.985, 9.17], [3.713, 6.039, 6.098], [9.44, 8.628, 7.761], [3.912, 6.239, 7.702], [5.696, 3.113, 10.61], [3.893, 9.069, 9.346], [4.266, 6.714, 13.332], [8.556, 4.02, 8.523], [9.779, 0.637, 7.71], [4.473, 1.66, 12.355], [9.721, 2.184, 14.723], [2.232, 6.563, 5.705], [0.908, 4.336, 9.433], [5.224, 5.331, 9.66], [8.114, 9.298, 12.299], [8.638, 3.124, 9.884], [1.09, 8.247, 10.507], [7.074, 5.351, 5.275], [8.817, 5.601, 8.846], [9.486, 3.639, 12.285], [9.993, 3.36, 6.037], [10.19, 4.814, 14.541], [0.634, 2.175, 10.517], [3.708, 4.437, 5.75], [0.478, 9.516, 9.703], [3.584, 1.677, 6.358], [1.152, 2.792, 13.184], [7.146, 3.866, 5.943], [3.135, 3.41, 10.159], [2.618, 8.205, 9.942], [8.437, 10.165, 9.753], [0.69, 8.727, 13.686], [5.812, 2.971, 5.713], [3.122, 7.202, 17.739], [0.778, 6.498, 23.672], [7.781, 6.497, 23.665], [4.281, 10.378, 22.195], [6.03, 2.543, 23.295], [7.78, 10.38, 22.196], [6.03, 4.013, 21.902], [9.532, 6.542, 21.709], [9.529, 2.542, 23.302], [2.756, 9.485, 18.548], [2.424, 0.832, 19.45], [7.692, 5.204, 19.978], [1.191, 8.312, 17.444], [6.032, 6.541, 21.709], [9.531, 4.014, 21.911], [4.078, 8.281, 14.317], [9.712, 7.754, 17.504], [4.264, 5.67, 20.053], [9.613, 1.053, 19.567], [7.781, 5.128, 22.192], [7.776, 3.69, 23.722], [9.041, 3.03, 19.181], [0.781, 5.13, 22.198], [0.142, 1.44, 16.359], [5.867, 10.309, 17.922], [7.832, 0.24, 20.083], [9.753, 6.351, 15.842], [3.023, 7.229, 19.735], [5.276, 7.626, 16.03], [7.858, 7.768, 19.584], [2.527, 1.294, 21.712], [2.529, 9.266, 21.911], [9.555, 6.74, 19.31], [4.852, 8.164, 19.51], [4.844, 2.235, 15.42], [0.778, 10.38, 22.198], [6.032, 1.291, 21.712], [6.068, 0.973, 19.487], [2.526, 6.545, 21.714], [0.516, 5.085, 19.872], [4.28, 5.129, 22.193], [7.698, 6.589, 15.511], [4.282, 6.495, 23.668], [9.373, 5.228, 17.788], [9.529, 9.265, 21.906], [4.281, 3.688, 23.72], [0.623, 3.259, 17.139], [6.031, 9.263, 21.905], [7.547, 4.025, 18.17], [7.377, 3.401, 16.226], [0.704, 10.384, 20.068], [0.78, 1.248, 23.673], [6.342, 5.813, 17.691], [6.251, 6.669, 19.662], [2.53, 2.542, 23.298], [0.967, 7.605, 19.402], [7.779, 8.939, 23.722], [0.777, 8.94, 23.723], [3.165, 1.623, 17.722], [5.503, 5.044, 15.253], [4.517, 8.94, 17.62], [2.529, 7.793, 23.299], [4.281, 8.937, 23.722], [0.78, 3.691, 23.725], [1.151, 6.7, 16.21], [7.78, 1.248, 23.672], [4.261, 0.406, 20.15], [4.279, 1.246, 23.667], [2.53, 4.015, 21.909], [9.53, 1.294, 21.715], [6.031, 7.791, 23.295], [9.529, 7.792, 23.295], [0.899, 10.129, 16.718], [9.982, 7.879, 14.351], [4.691, 9.612, 13.009], [0.143, 3.774, 18.763], [6.197, 2.788, 18.846], [1.514, 1.112, 13.506], [0.934, 2.3, 19.504], [2.507, 5.499, 12.489], [8.085, 9.861, 14.721], [6.788, 0.969, 11.519], [2.151, 1.472, 15.149], [3.635, 1.194, 16.11], [2.127, 8.468, 14.371], [2.796, 4.89, 16.446], [6.109, 3.384, 15.04], [7.93, 6.883, 12.333], [6.468, 3.074, 13.305], [9.272, 0.941, 17.629]]}, "structure_after_r2SCAN": {"cell_angstrom": [10.5, 10.5, 29.0], "elements": "Si Si Si Si O Si O O O O O O O O Si O Si O O O O Si Si O Si O Si Si O Si O Si O O Si O O Si Si O Si O O O Si O Si O O O O O O O O Si O O O Si O O O O O O Si O O O Si O O O O Hf Hf Hf O O Hf O Hf O Hf O O Hf O O Hf Hf O O Hf Hf O O Hf Hf O O O O Hf O O Hf O Hf O O Hf O O O O O O O Hf O O O O Hf Hf O O O O O Hf Hf O O O O O O O O Hf Hf O O O Ge O Ge O Tl Tl O O Ge O Tl Ge Tl O O", "tags": "101101010100101010011001100100000010100100011100110111110010110101011110122222222111122111122121111111221112212121212212111211212211122212122222111111111111111111", "positions_angstrom": [[4.145, 0.06, 11.904], [0.029, 0.477, 6.266], [5.999, 2.142, 11.831], [1.715, 2.833, 9.534], [0.359, 4.674, 5.627], [9.639, 2.517, 11.022], [9.82, 3.483, 7.649], [9.229, 1.124, 11.704], [0.684, 6.24, 7.836], [4.366, 10.215, 10.348], [0.181, 1.954, 5.614], [3.672, 9.9, 7.918], [0.316, 6.857, 10.24], [10.15, 7.222, 5.638], [4.627, 3.789, 9.585], [7.643, 7.976, 5.716], [0.024, 5.696, 9.154], [6.54, 6.491, 7.514], [8.519, 3.264, 5.346], [2.524, 0.168, 12.094], [0.87, 8.474, 12.026], [5.299, 6.483, 8.525], [2.772, 0.63, 7.316], [4.312, 9.661, 15.708], [8.146, -0.037, 11.337], [7.267, 3.893, 7.568], [9.726, 9.904, 8.787], [10.44, 3.309, 13.647], [4.418, 3.445, 8.017], [9.18, 8.419, 6.142], [9.658, 9.838, 5.466], [4.358, 3.107, 6.447], [4.987, 6.878, 5.435], [2.139, 1.494, 8.544], [6.523, 5.937, 15.804], [1.559, 10.446, 6.474], [0.593, 10.328, 13.936], [0.732, 6.16, 6.206], [6.57, 6.749, 5.925], [5.133, 7.981, 9.146], [3.713, 6.039, 6.098], [9.44, 8.628, 7.761], [3.912, 6.239, 7.702], [5.708, 3.036, 10.503], [3.93, 9.063, 9.313], [4.394, 6.511, 13.081], [8.556, 4.02, 8.523], [9.779, 0.637, 7.71], [4.562, 1.574, 12.319], [9.982, 2.069, 14.553], [2.232, 6.563, 5.705], [0.902, 4.329, 9.443], [5.218, 5.321, 9.653], [8.148, 9.253, 12.348], [8.622, 3.108, 9.873], [1.119, 8.28, 10.461], [7.074, 5.351, 5.275], [8.817, 5.601, 8.846], [9.666, 3.606, 12.221], [9.993, 3.36, 6.037], [10.52, 4.707, 14.409], [0.611, 2.105, 10.443], [3.708, 4.437, 5.75], [0.542, 9.534, 9.616], [3.584, 1.677, 6.358], [1.413, 2.731, 13.045], [7.146, 3.866, 5.943], [3.13, 3.403, 10.155], [2.666, 8.219, 9.956], [8.472, 10.072, 9.773], [0.848, 8.688, 13.64], [5.812, 2.971, 5.713], [3.463, 6.773, 17.399], [1.19, 5.956, 23.332], [8.193, 5.956, 23.325], [4.693, 9.837, 21.854], [6.442, 2.002, 22.955], [8.192, 9.839, 21.856], [6.442, 3.472, 21.562], [9.944, 6.001, 21.369], [9.941, 2.001, 22.961], [3.153, 9.02, 18.301], [2.836, 0.352, 19.149], [8.088, 4.73, 19.657], [1.553, 8.0, 17.262], [6.444, 6.0, 21.369], [9.943, 3.473, 21.571], [4.274, 8.059, 14.099], [10.058, 7.53, 17.358], [4.674, 5.123, 19.71], [9.995, 0.576, 19.223], [8.193, 4.587, 21.852], [8.188, 3.149, 23.382], [9.495, 2.608, 18.84], [1.193, 4.589, 21.857], [0.45, 1.059, 16.045], [6.342, 9.802, 17.61], [8.243, -0.246, 19.746], [9.986, 6.197, 15.701], [3.417, 6.646, 19.384], [5.567, 7.3, 15.739], [8.242, 7.311, 19.371], [2.939, 0.753, 21.372], [2.941, 8.725, 21.571], [9.939, 6.309, 19.072], [5.215, 7.654, 19.211], [5.329, 1.784, 15.196], [1.19, 9.839, 21.858], [6.444, 0.75, 21.372], [6.486, 0.507, 19.157], [2.938, 6.004, 21.374], [0.972, 4.622, 19.549], [4.692, 4.588, 21.853], [7.949, 6.329, 15.184], [4.694, 5.954, 23.327], [9.67, 4.975, 17.46], [9.941, 8.724, 21.566], [4.693, 3.147, 23.38], [1.021, 2.844, 16.872], [6.443, 8.722, 21.565], [7.992, 3.622, 17.853], [7.733, 3.146, 15.898], [1.069, 9.89, 19.709], [1.192, 0.707, 23.332], [6.71, 5.448, 17.381], [6.646, 6.209, 19.355], [2.942, 2.001, 22.958], [1.372, 7.123, 19.148], [8.191, 8.398, 23.382], [1.189, 8.399, 23.383], [3.683, 1.259, 17.539], [5.741, 4.736, 15.008], [4.894, 8.527, 17.367], [2.941, 7.252, 22.959], [4.693, 8.396, 23.381], [1.192, 3.15, 23.385], [1.426, 6.504, 15.923], [8.192, 0.707, 23.331], [4.691, -0.108, 19.81], [4.691, 0.705, 23.326], [2.942, 3.474, 21.568], [9.942, 0.752, 21.375], [6.443, 7.25, 22.955], [9.941, 7.251, 22.955], [1.38, 9.904, 16.643], [10.154, 7.86, 14.329], [4.82, 9.466, 12.847], [0.64, 3.254, 18.532], [6.703, 2.313, 18.515], [1.776, 1.058, 13.36], [1.35, 1.806, 19.269], [2.478, 5.463, 12.335], [8.043, 9.607, 14.941], [6.764, 0.826, 11.327], [2.557, 1.303, 14.946], [4.013, 0.881, 15.891], [2.33, 8.32, 14.145], [2.936, 4.607, 15.867], [6.403, 3.108, 14.805], [8.207, 6.828, 12.262], [6.703, 2.932, 13.066], [9.556, 0.542, 17.27]]}, "run_times": ["melt and quench of 2 cells with the learned potential PET-MAD, 64 runs (162 atoms): 2,270 to 5,699 s each on 4 vCPUs (AMD EPYC, Intel Xeon).", "r²SCAN relaxation, 128 runs (162 atoms): 89 to 699 s each on 16 vCPUs (AMD EPYC, Intel Xeon).", "HSE06 single point, 4 runs (162 atoms): 408 to 1,136 s each on 16 vCPUs (AMD EPYC, Intel Xeon)."]}